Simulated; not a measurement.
{"formula": "RbNiPu2S4", "space_group": "Cmcm", "property": "Bader charges", "method": {"name": "r²SCAN, with Bader's analysis of the density", "program": "our DFT code", "known_error": "In our tests on over 100 crystals, our DFT code's and VASP's mean charges of an element differed by 0.01 e in the median, and by about 0.3 e at most, in perchlorates, where our DFT code's match a calculation with all the electrons."}, "notes": ["Sites are numbered by element in the order of the structure's list, and are given only where an element's atoms differ by 0.05 e or more.", "A Bader charge is not an oxidation state: in a salt it's usually smaller, and in an alloy it also counts how the atoms share the space.", "Our own script averages the atoms' charges, and gives any maximum of the density on a bond between two like atoms of a non-metal or metalloid to those atoms.", "Electrons between the atoms, as in an electride, count as an atom's unless the density has a maximum there.", "The values leave out spin–orbit coupling.", "The remaining notes are on the crystal's structure and ground state.", "A partly filled 5f shell has several states in r²SCAN, and a calculation can end in one that is up to 0.1 eV per atom above the lowest, with another gap and another ranking of the magnetic orders. In our tests, r²SCAN's volumes for metals with moments on plutonium ran from 6% too small to 10% too large.", "The ground state's moments on plutonium are the spins alone, without the orbital moments that spin–orbit coupling brings. The real moments on plutonium, and their order, may be quite different, and in many such metals they vanish.", "DFT can miss strong correlation in the 5f bands of plutonium, so the real states at the Fermi level may be quite different.", "Without a U, r²SCAN can turn an insulating sulfide or selenide with moments into a metal, as r²SCAN did GaV₄S₈ in our tests, though most such metals had no gap in HSE06 either.", "r²SCAN can give a metal moments that are too large, or that the real one lacks, and can choose the wrong order."], "caution": "The crystal's structure or ground state is in some doubt; see the notes after the results.", "structure": {"cell": {"a": 4.022, "b": 14.004, "c": 13.697}, "sites": [["Rb", "4c", 0, 0.1034, 0.25], ["Ni", "4c", 0, 0.836, 0.25], ["Pu", "8f", 0, 0.3658, 0.0583], ["S", "4a", 0, 0, 0], ["S", "4c", 0, 0.4162, 0.25], ["S", "8f", 0, 0.2575, 0.6136]], "relaxed_in": "r²SCAN", "starting_structure": "a calculated one from the Alexandria database"}, "values": {"mean_charges_e": {"Rb": 0.82, "Ni": 0.47, "Pu": 1.76, "S": -1.2}, "charges_of_unlike_sites_e": {"S1": -1.32, "S2": -1.12, "S3": -1.19}, "mean_basin_volumes_Å3": {"Rb": 26.1, "Ni": 13.3, "Pu": 20.5, "S": 28.1}}, "ground_state": {"method": "r²SCAN", "program": "our DFT code", "energy_above_hull_meV_per_atom": 0, "magnetic_order": "ferrimagnetic", "kind_of_order_is_decided_in_this_method": false}, "notes_on_the_results": {"notes": ["The remaining notes are on the crystal's structure and ground state.", "The magnetic order is undecided, since the lowest states are too close to rank with confidence."]}, "run_times": {"this_property": ["Our DFT code, r²SCAN single point with Bader charges (16 atoms, 240 k-points, spin-polarised): 4.8 min on 16 vCPUs (Intel Xeon)."]}}